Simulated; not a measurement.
{"formula": "TaVRuAl", "space_group": "F-43m", "property": "magnetocrystalline anisotropy and orbital moments", "method": {"name": "r²SCAN with spin–orbit coupling, by second variation with a local stand-in for r²SCAN's exchange–correlation kernel in the spins' response", "program": "dft", "known_error": "We haven't tested its orbital moments against measurements."}, "notes": ["Orbital moments are means over a site's atoms, within atomic spheres, in second variation, and positive where parallel to the atom's spin.", "The finest k-mesh has 729 points, with 46 empty bands and a smearing of 0.1 eV.", "The remaining notes are on the crystal's structure and ground state.", "r²SCAN can give a metal moments that are too large, or that the real one lacks, and can choose the wrong order."], "values": {"anisotropy_constant_MJ_per_m3": null, "spin_magnetisation_T": 0.58, "orbital_moments_μB": {"spins along a": {"Ta": 0.019, "V": -0.05, "Ru": 0.004}}}, "structure": {"cell": {"a": 6.216}, "sites": [["Ta", "4a", 0, 0, 0], ["V", "4c", 0.25, 0.25, 0.25], ["Ru", "4d", 0.75, 0.75, 0.75], ["Al", "4b", 0.5, 0.5, 0.5]], "relaxed_in": "r²SCAN", "starting_structure": "a calculated one from the Alexandria database"}, "ground_state": {"method": "r²SCAN", "program": "dft", "energy_above_hull_meV_per_atom": 16, "magnetic_order": "ferromagnetic"}, "notes_on_the_results": {"notes": ["Spin–orbit coupling is added to the collinear state by second variation. In r²SCAN the spin moments within atomic spheres are Ta 0.04, V 2.24, Ru 0.25 μB.", "The crystal and its order are cubic, so to second order in the coupling no direction is favoured. The fourth-order constant that is left isn't calculated. In a metal it is usually some hundredths of a MJ/m³, but can be much more where an atom has a large orbital moment."]}, "run_times": {"this_property": ["r²SCAN single point with force-theorem magnetic anisotropy (4 atoms, 9×9×9 k-mesh, spin-polarised): 30 s on 4 vCPUs (Intel Xeon)."]}}